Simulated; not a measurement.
{"formula": "BaSrRu2O8", "space_group": "R-3", "property": "band gap", "method": {"name": "HSE06, without phonons or spin–orbit coupling", "program": "dft", "known_error": "In our one test on a magnet of a 4d or 5d metal HSE06's gap was about 2 eV wider than the measured one, and in 44 magnetic insulators of 3d metals it missed by 0.7 eV on average."}, "notes": ["Whether the gap is direct is judged in the zone of the magnetic cell, which is twice as large as the crystal's primitive cell and folds its bands.", "Excitations within a partly filled d shell can absorb light far below this gap.", "An atomic sphere holds only a third to three quarters of a 4d or 5d ion's spin.", "The remaining notes are on the crystal's structure and ground state.", "r²SCAN can choose the wrong magnetic order, or give one to a crystal that really has none."], "caution": "The crystal's structure or ground state is in some doubt; see the notes after the results.", "structure": {"cell": {"a": 5.5, "c": 22.365}, "sites": [["Ba", "3a", 0, 0, 0], ["Sr", "3b", 0, 0, 0.5], ["Ru", "6c", 0, 0, 0.2523], ["O", "6c", 0, 0, 0.3314], ["O", "18f", 0.0036, 0.3801, 0.4354]], "relaxed_in": "r²SCAN", "starting_structure": "a calculated one from the Alexandria database"}, "values": {"band_gap_eV": 2.62, "gap_type": "direct", "least_direct_gap_eV": 2.62, "sizes_of_the_largest_moments_within_atomic_spheres_μB": {"Ru": 0.83, "O": 0.23}}, "ground_state": {"method": "r²SCAN", "program": "dft", "energy_above_hull_meV_per_atom": 78, "band_gap_eV": 1.3, "magnetic_order": "antiferromagnetic"}, "notes_on_the_results": {"notes": ["The remaining notes are on the crystal's structure and ground state.", "The ground state leaves out spin–orbit coupling, which is strong on Ru, and can change or remove the moments, and with them the order and any gap."]}, "run_times": {"this_property": ["HSE06 single point with band energies (24 atoms, 25 k-points, bands at 3 k-points, spin-polarised): 57 s on 16 vCPUs (AMD EPYC)."]}}